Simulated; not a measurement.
{"formula": "Ba2Cu3O4Cl2", "space_group": "I4/mmm", "property": "sound speeds, the Debye temperature, and rough estimates of the thermal conductivity", "method": {"name": "Christoffel's equation for sound, starting from the crystal as relaxed in r²SCAN+rVV10", "program": "dft", "run_in": "r²SCAN+rVV10", "by_quantity": ["Debye temperature, longitudinal speed of sound, transverse speed of sound: r²SCAN+rVV10, from the elastic constants"], "in_general": "The elastic constants, from strained cells in the ground state's own method, give the speeds and the Debye temperature. Cahill's model gives the conductivity of a glass, and Slack's formula a rough one for the crystal, with no scattering calculated and the anharmonicity guessed from Poisson's ratio. In our test on 51 measured crystals, with r²SCAN's elastic constants, Slack's was typically off by a factor of 2.6, either way. The ground state's own program gives the stresses. Our own scripts fit the elastic constants to them, and apply the published formulas.", "caveats": ["The ground state's runs didn't search the filling of the open d or f shell, so a state of lower energy, perhaps with a gap, may have been missed."]}, "structure": {"cell": {"a": 5.49, "c": 13.805}, "sites": [["Ba", "4e", 0, 0, 0.3606], ["Cu", "2a", 0, 0, 0], ["Cu", "4c", 0, 0.5, 0], ["O", "8h", 0.2474, 0.2474, 0], ["Cl", "4d", 0, 0.5, 0.25]], "relaxed_in": "r²SCAN+rVV10", "starting_structure": "a measured one from the Crystallography Open Database"}, "values": {"longitudinal_sound_speed_of_a_polycrystal_in_km/s": 4.44, "shear_sound_speed_of_a_polycrystal_in_km/s": 2.36, "Debye_mean_of_the_sound_speeds_in_km/s": 2.42, "highest_sound_speed_in_any_direction_in_km/s": 6.28, "lowest_sound_speed_in_any_direction_in_km/s": 1.8, "acoustic_impedance_of_a_polycrystal_in_MRayl": 21.3, "Debye_temperature_from_the_elastic_constants_in_K": 270, "least_lattice_thermal_conductivity_at_300_K_by_Cahill's_model_in_W/(m_K)": 0.67, "lattice_thermal_conductivity_at_300_K_by_Slack's_formula_in_W/(m_K)": null}, "notes_on_the_results": {"notes": ["Sound, from the elastic constants by the DFT code's r²SCAN+rVV10: in a polycrystal 4.44 km/s lengthwise and 2.36 in shear, from a bulk modulus of 59.0 GPa, a shear modulus of 26.6 GPa and a density of 4.79 g/cm³. Its acoustic impedance is 21.3 MRayl.", "The three waves' speeds in km/s are 6.28, 2.79 and 1.80 along a; 2.85, 1.80 and 1.80 along c. Over all directions they range from 1.80 to 6.28.", "Debye temperature: 270 K, from a mean speed of 2.42 km/s, which is over the single crystal's directions and weights the slowest waves most.", "Cahill's model gives 0.67 W/(m K) at 300 K for the conductivity that its lattice would have as a glass, which is roughly the least that it could have.", "In r²SCAN+rVV10 it is a metal, whose electrons carry and scatter heat, so Slack's estimate is left out."]}, "run_times": {"this_calculation": ["r²SCAN+rVV10 relaxation in a fixed cell for the elastic constants, 7 runs (11 atoms, 13×13×13 k-mesh, spin-polarised): from 6.6 min (3 steps) to 19 min (5 steps) on 16 vCPUs, summing to 96 min."]}}